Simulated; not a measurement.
{"formula": "KSnSb", "space_group": "P6_3mc", "property": "lattice thermal conductivity", "of": {"temperature_K": 300}, "method": {"name": "the phonons' Boltzmann equation with three-phonon, four-phonon and isotope scattering, and wave-like tunnelling between branches, on forces from r²SCAN+rVV10", "program": "The DFT code, phono3py 4.13 and FourPhonon 1.3, with our own scripts for the force constants", "known_error": "In our test of r²SCAN near 300 K on 44 crystals that are bonded in three dimensions, it lay typically 13% above single crystals' measured values and 50% above polycrystals', and one in ten was off by a factor of 2."}, "notes": ["The conductivity is a mean over directions, for the perfect lattice as it is at 0 K, whether or not that survives to this temperature.", "The force constants were fitted to the forces in 124 randomly displaced supercells, with Born charges found by perturbation theory with r²SCAN.", "The strongest bonds set the cubic forces' share, which says little of a loosely held atom.", "The carriers' medians are weighted by the heat that each mode carries, and that of the free path needn't be the product of the other two. These medians follow whichever modes still carry the heat, so more scattering can raise them.", "Branches are counted from the lowest at each wavevector.", "The phonons' mesh has 2,023 wavevectors, and a listed mode's share of the heat is that of all its equivalent wavevectors together. The modes nearest Γ also stand for the longer waves that the mesh misses, so their shares, and those of the lowest frequencies, depend on the mesh. The four-phonon rates are sampled at random, so the lifetime and share of a mode that is scattered mostly that way can be far off.", "Tunnelling between branches is in the conductivity, and is left out of the shares of the heat and of the medians.", "Wavevectors q are in the reciprocal axes of the conventional cell.", "The values leave out spin–orbit coupling.", "The remaining notes are on the crystal's structure and ground state.", "Without spin–orbit coupling, a narrow gap in r²SCAN+rVV10 of a compound of Sb, Te, Hg or Tl can be too wide as well as too narrow.", "With spin–orbit coupling a gap in r²SCAN+rVV10 is usually too narrow, so it needn't be nearer the real one than the gap without."], "structure": {"cell": {"a": 4.381, "c": 12.975}, "sites": [["K", "2b", "1/3", "2/3", 0], ["Sn", "2a", 0, 0, 0.2009], ["Sb", "2b", "1/3", "2/3", 0.3106]], "relaxed_in": "r²SCAN+rVV10", "starting_structure": "a measured one from the Crystallography Open Database"}, "values": {"conductivity_W_per_m_K": 2.4, "conductivity_by_axis_W_per_m_K": {"a": 2.7, "b": 2.7, "c": 1.6}, "isotopically_pure_conductivity_W_per_m_K": 2.4, "conductivity_in_100_nm_grains_W_per_m_K": 1.5, "conductivity_by_axis_within_one_100_nm_grain_W_per_m_K": {"a": 1.7, "b": 1.7, "c": 1.2}, "frequency_below_which_heat_is_carried_in_100_nm_grains_cm-1": {"50%": 39, "90%": 66}, "percent_of_heat_by_the_lowest_three_branches_in_100_nm_grains": 66, "lattice_thermal_diffusivity_mm2_per_s": 2.1, "isochoric_heat_capacity_MJ_per_m3_K": 1.12, "heat_carriers": {"median_free_path_nm": 33, "median_speed_km_per_s": 1.6, "median_lifetime_ps": 21, "percent_of_heat_capacity_that_carries_half_the_heat": 1.7}, "frequency_below_which_heat_is_carried_cm-1": {"50%": 34, "90%": 59}, "percent_of_heat_by_frequency_cm-1": {"0 to 20": 24, "20 to 30": 18, "30 to 40": 25, "40 to 50": 16, "50 to 60": 8, "60 to 70": 4, "70 to 80": 0, "80 to 90": 0, "90 to 100": 1, "over 100": 4}, "percent_of_heat_by_branch": {"1": 22, "2": 20, "3": 34, "4": 6, "5": 7, "6": 5, "7 to 18": 6}, "modes_that_carry_the_most_heat": [{"branch": 3, "at": "q = (1/17, 0, 0)", "equivalent_wavevectors": 6, "frequency_cm-1": 18, "speed_km_per_s": 3.3, "lifetime_ps": 210, "percent_of_heat": 11.1}, {"branch": 3, "at": "q = (1/17, 1/17, 0)", "equivalent_wavevectors": 6, "frequency_cm-1": 29, "speed_km_per_s": 2.8, "lifetime_ps": 140, "percent_of_heat": 3.6}, {"branch": 3, "at": "q = (1/17, 0, 1/7)", "equivalent_wavevectors": 12, "frequency_cm-1": 21, "speed_km_per_s": 3.2, "lifetime_ps": 25, "percent_of_heat": 2.0}, {"branch": 3, "at": "q = (2/17, 0, 0)", "equivalent_wavevectors": 6, "frequency_cm-1": 34, "speed_km_per_s": 3.0, "lifetime_ps": 68, "percent_of_heat": 1.9}, {"branch": 2, "at": "q = (1/17, 1/17, 0)", "equivalent_wavevectors": 6, "frequency_cm-1": 18, "speed_km_per_s": 2.0, "lifetime_ps": 120, "percent_of_heat": 1.7}, {"branch": 1, "at": "q = (1/17, 0, 1/7)", "equivalent_wavevectors": 12, "frequency_cm-1": 11, "speed_km_per_s": 1.7, "lifetime_ps": 58, "percent_of_heat": 1.4}, {"branch": 3, "at": "q = (0, 0, 1/7)", "equivalent_wavevectors": 2, "frequency_cm-1": 10, "speed_km_per_s": 2.8, "lifetime_ps": 160, "percent_of_heat": 1.4}, {"branch": 3, "at": "q = (2/17, 0, 1/7)", "equivalent_wavevectors": 12, "frequency_cm-1": 36, "speed_km_per_s": 2.9, "lifetime_ps": 26, "percent_of_heat": 1.4}], "heat_capacity_weighted_anharmonic_linewidth_percent_of_frequency": 2.2, "cubic_forces_at_classical_thermal_displacements_percent_of_harmonic": 21, "four_phonon_percent_of_heat_carrying_phonons_scattering": 17, "tunnelling_percent_of_conductivity": 3}, "ground_state": {"method": "r²SCAN+rVV10", "program": "dft", "energy_above_hull_meV_per_atom": 0, "magnetic_order": "none"}, "notes_on_the_results": {"notes": ["The conductivity would be 23% higher without four-phonon scattering, and 2% lower in the relaxation-time approximation.", "Our own correction for the longest sound waves, which phono3py's mesh samples poorly, gives 9% of the conductivity.", "The grains' walls are taken to scatter every phonon. The conductivity in grains includes 0.07 W/(m K) of tunnelling, which was calculated again with the walls' scattering added to the modes' widths. The values by axis within one grain include tunnelling.", "By the fitted force constants, the lowest optical mode at Γ is 35 cm⁻¹, moving the atoms mostly perpendicular to c, with 50% of its kinetic energy on Sb and 50% on Sn; and the lowest mode of the waves that double the cell, at A, is 23 cm⁻¹, moving the atoms mostly perpendicular to c, with 46% of its kinetic energy on Sb and 45% on Sn. Under 40 cm⁻¹ the fit can be off by tens of cm⁻¹, and can hide a weak instability. A mode can be low because its atoms are heavy, so these shares needn't show which atom is held most loosely.", "A separate calculation of its harmonic spectrum, by frozen waves, found no imaginary mode at its own wavevectors."]}, "run_times": {"this_property": ["Drawing of randomly displaced supercells: 1 s on 4 vCPUs (AMD EPYC).", "r²SCAN+rVV10 single point, 82 runs: from 6 s to 34 s (both of those: 30 atoms, 8 k-points) on 16 vCPUs, summing to 15 min.", "r²SCAN+rVV10 single point, 46 runs: from 11 s (18 atoms, 16 k-points) to 2.4 min (30 atoms, 24 k-points) on 4 vCPUs, summing to 19 min.", "r²SCAN DFPT permittivity and Born charges with their ground state (6 atoms, 243 k-points, further k-points of its own for the field's response): 7.8 min on 4 vCPUs (AMD EPYC 7R13).", "phono3py and FourPhonon, phonon Boltzmann transport with three-phonon scattering and randomly sampled four-phonon processes, after a fit of force constants to given forces (6 atoms, 2,023 three-phonon q-points): 3.3 min on 16 vCPUs (Intel Xeon).", "Together these used 6.8 vCPU-hours."]}}